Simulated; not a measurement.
{"formula": "Ba3Si2B6O16", "space_group": "P-1", "property": "point defect", "of": {"defect": "F on O's site", "site": ["O", "2i", 0.2003, 0.3242, 0.9943]}, "method": {"name": "HSE06 supercell at one k-point, with the atoms held where r²SCAN left them after a search in PBEsol, and corrected for its size", "program": "VASP 6.6.1, with our DFT code for the band gap and the permittivities, and pydefect 0.10.1 for the correction"}, "notes": ["Only the nearest neighbours are listed, so longer bonds may be left out.", "The remaining notes are on the crystal's structure and ground state.", "The gap in r²SCAN is typically 20 to 30% too narrow, by our tests."], "caution": "Some of these results are doubtful; see the notes after them.", "structure": {"cell": {"a": 5.032, "b": 7.572, "c": 8.547, "alpha": 77.17, "beta": 77.73, "gamma": 87.36}, "sites": [["Ba", "1a", 0, 0, 0], ["Ba", "2i", 0.1211, 0.5798, 0.7341], ["Si", "2i", 0.2589, 0.1738, 0.5595], ["B", "2i", 0.3167, 0.7597, 0.296], ["B", "2i", 0.469, 0.3047, 0.9755], ["B", "2i", 0.4787, 0.0916, 0.253], ["O", "2i", 0.0287, 0.7267, 0.3888], ["O", "2i", 0.2003, 0.3242, 0.9943], ["O", "2i", 0.2786, 0.972, 0.6724], ["O", "2i", 0.2847, 0.1783, 0.3665], ["O", "2i", 0.3551, 0.6391, 0.1784], ["O", "2i", 0.3655, 0.9451, 0.2048], ["O", "2i", 0.4041, 0.7715, 0.8954], ["O", "2i", 0.4987, 0.7057, 0.4147]], "relaxed_in": "r²SCAN", "starting_structure": "a measured one from the Crystallography Open Database"}, "values": {"host_band_gap_eV": 7.37, "stable_charges": [1, -1], "transition_levels": [{"charges": "+1/-1", "above_valence_band_eV": 4.76, "below_conduction_band_eV": 2.61}]}, "ground_state": {"method": "r²SCAN", "program": "our DFT code", "energy_above_hull_meV_per_atom": 0, "magnetic_order": "none"}, "notes_on_the_results": {"notes": ["Charges from +1 to −1 were calculated, in a supercell of 108 atoms whose images lie 10.6 Å apart. There, at one mean-value k-point, away from Γ, VASP relaxed twelve defect structures with PBEsol, and then, with r²SCAN, the best at each charge that the defect held. A relaxation stops, often at its first step in the second functional, once it is predicted to gain under 4 meV more in the first or 8 meV in the second, and that gain is counted. One that runs out of steps may have up to 50 meV left. The size correction (after Kumagai and Oba) uses a static permittivity of 7.6 to 8.7 by axis. Of three sites it is on the one that is lowest at a charge of +1, by 0.50 and 0.61 eV in PBEsol. Its other charges were started only there, and on another site its levels may differ. Of the eight sites that O has, only three were calculated.", "VASP then ran HSE06 on three of the defect's structures and on the perfect cell, with the atoms held. Those are the states that were stable in r²SCAN or might become so, and the hybrid hasn't tested any other charge. The valence-band top is the perfect cell's highest level, moved by r²SCAN's step from its k-point to the true top, and the gap of 7.4 eV is HSE06's by our DFT code.", "As the Fermi level rises through the gap, the defect's charge goes from +1 to −1. (+1/−1) lies 4.76 eV above the valence-band top and 2.61 eV below the conduction-band bottom. It takes more than one electron at once (negative U), and there the charge 0 lies 0.45 eV higher.", "Counting from the valence-band top, the study from r²SCAN's energies, in the same gap, has (+1/−1) at 4.72 eV.", "At a charge of +1, it has 1 B at 1.41 Å, where O had 1 B at 1.33 Å. At a charge of −1, it has 1 B at 1.69 Å, where O had 1 B at 1.33 Å.", "HSE06 often makes so wide a gap too narrow, by a few tenths of an eV or, in the widest, by over 2 eV, so levels may lie further from one edge or both than is given, and one just inside the true gap may be missed."], "on_the_method": {"known_error": "Twenty donors' levels were 0.13 eV from measured ones on average, but the eight deeper than 0.1 eV were 0.3 off and the worst 1.2."}}, "run_times": {"this_property": ["Our DFT code, r²SCAN single point (27 atoms, 36 k-points): 5 s on 16 vCPUs (AMD EPYC).", "Our DFT code, HSE06 single point with band energies (27 atoms, 24 k-points, bands at 3 k-points): 3.8 min on 16 vCPUs (Intel Xeon).", "Our DFT code, r²SCAN single point with band energies (27 atoms, 72 k-points, bands at 4 k-points): 12 s on 16 vCPUs (Intel Xeon).", "Our DFT code, r²SCAN DFPT Γ-point phonons, permittivity and Born charges with their ground state (27 atoms, 36 k-points, further k-points of its own for the field's response): 5 s on one H100 GPU.", "pydefect, finite-size charge corrections, 13 runs: 2 to 3 s each on 4 vCPUs, summing to 27 s.", "Its runs, timed or not, include those on the perfect crystal, and the semilocal search for the defect's structures."]}}